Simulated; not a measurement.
{"formula": "Ba(O2)F3", "space_group": "P-1", "property": "one free layer's structure and bands, and the energy to peel it off the crystal", "method": {"name": "r²SCAN+rVV10, with HSE06 for the gap that is marked so", "program": "dft", "known_error": "Layers with moments or a Hubbard U are all but untested against measurement, and in our tests of r²SCAN+rVV10 on others its exfoliation energies lay within the wide scatter of measurements for three crystals and 35% under the one measurement for a fourth, the gaps of 11 monolayers were on average a fifth narrower than tunnelling spectra give on a substrate (which itself narrows them), and the ionisation energies of three dichalcogenides were within 0.15 eV of the usual values on a substrate, so that with the narrow gaps their affinities came out 0.4 to 0.6 eV too large, while wide-gap BN's ionisation energy was 1.5 eV too small. Those tests were all without HSE06."}, "notes": ["The gap is called direct or indirect in the zone of the layer's magnetic cell.", "Here k is in the reciprocal vectors of the layer's cell.", "The layer's values leave out spin–orbit coupling.", "The free layer keeps the order of spins that it has within the crystal, and no other was tried.", "The shortest contact between the crystal's layers is O–F.", "The layer was relaxed with about 14 Å of vacuum between its images, keeping its symmetry, and wasn't tested for distortions or unstable vibrations. Its cell is converged to about 0.3% by its stress, with any steps made between relaxations in fixed cells.", "The space group and the ground state are the bulk crystal's, as are the sizes of the errors in the later notes, though their warnings about the method hold for the layer too.", "The remaining notes are on the crystal's structure and ground state.", "Where the moments lie on non-metals, the gap in r²SCAN+rVV10 can be far narrower than a hybrid functional's.", "r²SCAN+rVV10 can choose the wrong magnetic order, or give one to a crystal that really has none."], "caution": "Some of these results are doubtful; see the notes after them.", "structure": {"free_layer": {"layer_group_in_its_standard_setting": "p-1", "cell": {"a": 6.42, "b": 8.175, "gamma": 90.16}, "columns": ["element", "x", "y", "height_Å", "moment_within_its_sphere_μB"], "atoms": [["Ba", 0.2518, 0.3745, -0.869, 0.0], ["Ba", 0.2518, 0.8745, -0.869, 0.0], ["Ba", 0.7482, 0.1255, 0.869, 0.0], ["Ba", 0.7482, 0.6255, 0.869, 0.0], ["O", 0.7576, 0.0037, -3.308, -0.34], ["O", 0.7576, 0.5037, -3.308, 0.34], ["O", 0.8049, 0.0975, -2.485, -0.29], ["O", 0.8049, 0.5975, -2.485, 0.29], ["O", 0.1951, 0.4025, 2.485, 0.3], ["O", 0.1951, 0.9025, 2.485, -0.3], ["O", 0.2424, 0.4963, 3.308, 0.34], ["O", 0.2424, 0.9963, 3.308, -0.34], ["F", 0.0887, 0.1266, -2.535, 0.13], ["F", 0.0887, 0.6266, -2.535, -0.13], ["F", 0.508, 0.1262, -1.315, 0.02], ["F", 0.508, 0.6262, -1.315, -0.02], ["F", 0.854, 0.3746, -0.588, 0.01], ["F", 0.854, 0.8746, -0.588, -0.01], ["F", 0.146, 0.1254, 0.588, -0.01], ["F", 0.146, 0.6254, 0.588, 0.01], ["F", 0.492, 0.3738, 1.315, -0.02], ["F", 0.492, 0.8738, 1.315, 0.02], ["F", 0.9113, 0.3734, 2.535, -0.13], ["F", 0.9113, 0.8734, 2.535, 0.13]], "relaxed_in": "r²SCAN+rVV10"}, "bulk_crystal": {"cell": {"a": 4.084, "b": 6.411, "c": 7.7, "alpha": 89.3, "beta": 97.71, "gamma": 90.39}, "sites": [["Ba", "2i", 0.2233, 0.2492, 0.3898], ["O", "2i", 0.1256, 0.2523, 0.9365], ["O", "2i", 0.287, 0.302, 0.8294], ["F", "2i", 0.2298, 0.6477, 0.4196], ["F", "2i", 0.2982, 0.0037, 0.6754], ["F", "2i", 0.3312, 0.5888, 0.828]], "relaxed_in": "r²SCAN+rVV10", "starting_structure": "a calculated one from the Alexandria database"}}, "values": {"exfoliation_energy_meV_per_Å2": 11.6, "exfoliation_energy_meV_per_atom": 25, "layer_band_gap_eV": 1.4, "layer_gap_is_direct": null, "layer_least_direct_gap_eV": 1.4, "layer_least_direct_gap_at": "a point near k = (0.5, −0.39)", "layer_band_gap_hse06_eV": 2.71, "layer_ionisation_energy_eV": 7.2, "layer_electron_affinity_eV": 5.81, "layer_magnetic_order": "antiferromagnetic", "layer_thickness_between_outermost_nuclei_Å": 6.62, "layer_strain_when_freed_percent": {"least": -0.1, "greatest": 0.3}, "layer_spacing_in_the_crystal_Å": 7.63, "shortest_contact_between_layers_Å": 2.86}, "ground_state": {"method": "r²SCAN+rVV10", "program": "dft", "energy_above_hull_meV_per_atom": 60, "magnetic_order": "antiferromagnetic"}, "notes_on_the_results": {"notes": ["The layer's gap comes out indirect, with its valence top at a point near k = (0.5, −0.39) and its conduction bottom at k = (0.5, 0), but by under 0.1 eV, too little for the method to settle.", "In HSE06, by the DFT code, at the same positions and without spin–orbit coupling, the layer's gap is 2.71 eV. The crystal's gap in HSE06 is 2.68 eV.", "The cell given is the layer's magnetic one, with 2 times the area of its chemical cell."]}, "run_times": {"this_property": ["r²SCAN+rVV10 single point, 14 runs (24 atoms, spin-polarised): from 16 s to 23 s (both of those: 48 k-points) on 16 vCPUs (AMD EPYC), summing to 4.6 min.", "r²SCAN+rVV10 relaxation in a fixed cell, 5 runs (24 atoms, 12 k-points, spin-polarised, cell with vacuum): from 21 s (4 steps) to 30 s (5 steps) on 16 vCPUs (AMD EPYC), summing to 2.0 min.", "r²SCAN+rVV10 single point with band energies, 2 runs (24 atoms, 12 k-points, spin-polarised, cell with vacuum): 48 s (bands at 49 k-points) and 50 s (bands at 44 k-points) on 16 vCPUs (AMD EPYC).", "HSE06 single point with band energies (24 atoms, 6 k-points, bands at 3 k-points, spin-polarised, cell with vacuum): 45 s on 32 vCPUs (AMD EPYC).", "HSE06 single point with band energies (24 atoms, 24 k-points, bands at 6 k-points, spin-polarised): 62 s on 16 vCPUs (AMD EPYC).", "Together these used 2.9 vCPU-hours."]}}